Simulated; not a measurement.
{"material": "AuCu₃ on GaN(10-10)", "family": "contacts to nitride semiconductors", "design": {"semiconductor": "GaN", "face": "(10-10)", "contact": "AuCu3"}, "name": "AuCu₃ on GaN(10-10)", "semiconductor": "GaN", "semiconductor_face": "(10-10)", "contact": "AuCu3", "contact_structure": "relaxed from COD 9013496", "contact_space_group": "Pm-3m", "spin": "none, so any magnetic order is left out", "terminating_element": null, "segregated_element": null, "method": "Periodic cells of alternating semiconductor and contact, each with two interfaces and its own orientation of the contact, which takes the strain. The learned potential PET-MAD chose each cell's endings and arrangement. Our DFT code then relaxed all but the semiconductor's middle in r²SCAN (PAW, 480 eV). A barrier joins r²SCAN's Fermi level to the bulk's HSE06 band edges through the electrostatic potential in that middle, with spin–orbit coupling in the valence edge. It and the interface energy are means of the cell's two interfaces. The interface energy is against the bulk semiconductor and the strained contact, whose strain energy is the learned potential's, at the chemical potentials given, and against the pure element for any added atoms. A relaxation has settled once its forces are under 0.12 eV/Å and the next step promises under 0.03 eV, or once they are under 0.35 eV/Å and two steps have gained under 0.03 eV.", "check_against_measurements": {"summary": "This method failed its comparison with measurements on such contacts. Against published electron barriers of 13 contacts on GaN and AlN, it was 1.16 eV off (root mean square), though studies of n-type and p-type layers differ by more than that among themselves. Within one study, the difference between two contacts was 1.00 eV off, which is worse than the 0.42 eV of predicting none. AlGaN₂, BN, most compounds and interface energies are unchecked. That comparison came before the search was made to favour stoichiometric faces, and a rerun of most of its cases was still worse than predicting none. The calculated gaps of GaN and AlN are 3.15 and 5.61 eV, against a measured 3.43 (Liu et al., MRS Proceedings) and 6.02 (Physical Review B 82, 075208, 2010). So these values are this method's, and aren't known to be a real contact's.", "properties": {}}, "notes": ["with one cell, the barrier is that of the arrangement found, and another search could give a different one", "every interface is clean and at 0 K; the search lets the outer 3 to 4 Å of each crystal mix, which for a reactive metal can take up most or all of the contact, as that may be only 11 Å thick", "the search is short and can miss the lowest arrangement, and the barriers have no image lowering or band bending", "the k-mesh is shifted to leave out the zone's centre, so states at a band's very edge aren't sampled; a negative barrier means that the Fermi level lies in the band, and its size is rough", "VASP supplied the band edges' small steps from the k-mesh to the true extrema, and the spin–orbit shift"], "electron_barrier_eV": 1.2, "hole_barrier_eV": 1.95, "hse06_band_gap_eV": 3.15, "interface_energy_J_per_m2": 1.79, "values_are": "means over the cells", "cells_without_a_result": 0, "barrier_standard_error_eV": 0.27, "barrier_standard_error_is": "from the 0.27 eV by which such a contact's cells usually scatter", "chemical_potentials_against_the_elements_eV": {"Ga": -0.65, "N": -0.65, "Au": -0.08, "Cu": -0.03}, "cells": [{"contact_face": "(111)", "contact_strains_percent": [4.6, -1.7], "area_angstrom2": 49.7, "formula": "Au14Cu42Ga49N47", "electron_barrier_eV": 1.2, "hole_barrier_eV": 1.95, "interface_energy_J_per_m2": 1.79, "rough_electron_barriers_at_the_semiconductors_upper_and_lower_faces_from_the_field_in_its_middle_eV": [1.06, 1.33], "k_mesh": [6, 4, 1], "largest_force_eV_per_angstrom": 0.06, "relaxation_settled": true, "thickest_mixed_layer_angstrom": 1.2, "contact_atoms": 56, "contact_atoms_over_3.6_angstrom_from_the_semiconductors": 37, "structure_from_the_learned_potential": {"lattice_angstrom": [[0.0, 5.194, 0.0], [-9.565, 0.0, 0.0], [-4.839, -1.17, 37.627]], "species": ["Cu", "Cu", "Cu", "Au", "Cu", "Cu", "Au", "Cu", "Cu", "Cu", "Cu", "Au", "Au", "Cu", "Cu", "Cu", "N", "N", "Ga", "Ga", "N", "Ga", "Ga", "Ga", "Ga", "N", "N", "N", "N", "N", "Ga", "N", "Ga", "Ga", "N", "N", "N", "Ga", "Ga", "Ga", "Ga", "N", "Ga", "N", "Ga", "N", "Ga", "N", "Ga", "N", "Ga", "N", "Ga", "N", "Ga", "N", "Ga", "N", "Ga", "N", "Ga", "N", "Ga", "N", "Ga", "N", "Ga", "N", "Ga", "N", "Ga", "N", "Ga", "N", "Ga", "N", "Ga", "N", "Ga", "N", "Ga", "N", "Ga", "N", "Ga", "N", "Ga", "N", "Ga", "Ga", "Ga", "N", "N", "N", "N", "N", "N", "Ga", "Ga", "Ga", "Ga", "Ga", "Ga", "N", "N", "N", "N", "Ga", "N", "Ga", "Ga", "Au", "Cu", "Ga", "Cu", "Cu", "Au", "Cu", "Cu", "Cu", "Au", "Cu", "Cu", "Au", "Cu", "Cu", "Cu", "Cu", "Cu", "Cu", "Cu", "Cu", "Cu", "Cu", "Au", "Au", "Cu", "Cu", "Cu", "Cu", "Cu", "Cu", "Au", "Au", "Cu", "Cu", "Cu", "Cu", "Cu", "Cu", "Au", "Au"], "cartesian_positions_angstrom": [[-3.083, 1.094, -14.425], [-0.75, 5.012, -14.436], [-5.525, 4.886, -14.422], [-7.932, 1.136, -14.449], [-7.823, 3.698, -14.384], [-5.472, 2.37, -14.342], [-3.064, 3.642, -14.307], [-0.638, 2.482, -14.287], [-3.96, 5.149, -12.415], [-8.801, 4.942, -12.429], [-6.382, 3.631, -12.365], [-1.548, 1.051, -12.304], [-6.325, 0.97, -12.158], [-1.545, 3.598, -12.079], [-8.573, 2.447, -12.048], [-4.161, 2.546, -12.038], [-7.991, 3.21, -10.185], [-4.763, 3.226, -10.167], [-4.8, 5.16, -10.066], [-7.962, 5.149, -10.072], [-1.591, 3.272, -10.072], [-1.597, 5.183, -9.979], [-6.375, 2.587, -9.266], [-3.184, 2.61, -9.218], [-0.002, 2.605, -9.217], [-6.386, 0.628, -9.166], [-3.215, 0.655, -9.171], [-9.54, 0.65, -9.171], [-6.378, 3.222, -7.393], [-9.56, 3.232, -7.358], [-6.379, 5.175, -7.321], [-3.192, 3.234, -7.357], [-3.199, 5.185, -7.321], [-9.555, 5.183, -7.32], [-1.595, 0.639, -6.436], [-4.79, 0.638, -6.426], [-7.967, 0.638, -6.424], [-4.788, 2.594, -6.447], [-7.965, 2.593, -6.445], [-1.594, 2.597, -6.441], [-4.783, -0.003, -4.586], [-4.785, 3.236, -4.605], [-1.594, -0.001, -4.59], [-1.594, 3.238, -4.601], [-7.97, -0.003, -4.585], [-7.969, 3.236, -4.604], [-6.377, 2.599, -3.682], [-6.377, 0.642, -3.682], [-3.188, 2.599, -3.682], [-3.188, 0.642, -3.682], [0.0, 2.599, -3.682], [0.0, 0.642, -3.682], [-3.188, 0.002, -1.841], [-3.188, 3.239, -1.841], [0.0, 0.002, -1.841], [0.0, 3.239, -1.841], [-6.377, 0.002, -1.841], [-6.377, 3.239, -1.841], [-4.783, 2.599, -0.92], [-4.783, 0.642, -0.92], [-1.594, 2.599, -0.92], [-1.594, 0.642, -0.92], [-7.971, 2.599, -0.92], [-7.971, 0.642, -0.92], [-1.594, 0.002, 0.92], [-1.594, 3.239, 0.92], [-7.971, 0.002, 0.92], [-7.971, 3.239, 0.92], [-4.783, 0.002, 0.92], [-4.783, 3.239, 0.92], [-3.188, 2.599, 1.841], [-3.188, 0.642, 1.841], [0.0, 2.599, 1.841], [0.0, 0.642, 1.841], [-6.377, 2.599, 1.841], [-6.377, 0.642, 1.841], [0.0, 0.002, 3.682], [0.0, 3.239, 3.682], [-6.377, 0.002, 3.682], [-6.377, 3.239, 3.682], [-3.188, 0.002, 3.682], [-3.188, 3.239, 3.682], [-1.593, 2.6, 4.592], [-1.595, 0.644, 4.598], [-7.971, 2.602, 4.591], [-7.97, 0.647, 4.598], [-4.783, 2.6, 4.593], [-4.784, 0.642, 4.609], [-1.584, 5.191, 6.423], [-7.979, 5.2, 6.424], [-4.783, 5.193, 6.442], [-7.969, 3.247, 6.436], [-1.594, 3.237, 6.441], [-4.782, 3.24, 6.445], [-9.565, 0.643, 7.352], [-3.186, 0.636, 7.356], [-6.38, 0.659, 7.358], [-3.19, 2.588, 7.343], [-6.379, 2.612, 7.351], [-9.558, 2.599, 7.351], [-3.072, 5.168, 9.166], [-6.468, 5.223, 9.174], [-0.012, 5.198, 9.198], [-3.154, 3.226, 9.18], [-6.418, 3.28, 9.179], [-9.564, 3.253, 9.2], [-8.025, 0.7, 10.096], [-1.579, 2.55, 10.103], [-1.559, 0.619, 10.139], [-7.98, 2.664, 10.167], [-4.793, 2.963, 10.242], [-4.762, 0.506, 10.911], [-1.371, 5.199, 12.069], [-8.06, 0.668, 12.074], [-3.699, 3.741, 12.522], [-5.922, 2.234, 12.57], [-1.199, 2.641, 12.599], [-8.184, 3.264, 12.609], [-6.027, 4.714, 12.858], [-3.412, 1.115, 12.932], [-9.318, 5.093, 14.355], [-6.908, 1.123, 14.632], [-2.18, 3.991, 14.592], [-4.514, 2.548, 14.774], [-4.573, 5.127, 14.773], [-6.936, 3.714, 14.794], [-9.279, 2.485, 14.768], [-1.976, 1.371, 14.841], [-0.6, 3.822, 16.722], [-7.842, 5.069, 16.749], [-0.521, 1.154, 16.839], [-5.384, 1.219, 16.856], [-2.967, 2.562, 16.86], [-5.381, 3.825, 16.884], [-7.756, 2.457, 16.878], [-2.97, 5.148, 16.844], [-8.622, 1.204, 19.006], [-6.228, 2.517, 19.005], [-8.64, 3.818, 18.946], [-3.835, 3.832, 18.974], [-1.43, 5.114, 18.959], [-3.839, 1.231, 18.976], [-6.27, 5.115, 18.963], [-1.419, 2.524, 18.952], [-7.114, 3.787, 21.108], [-4.728, 5.127, 21.086], [-7.064, 1.207, 21.138], [-2.277, 1.243, 21.088], [-9.453, 2.497, 21.134], [-2.308, 3.836, 21.083], [-4.679, 2.526, 21.114], [-9.485, 5.096, 21.118]]}, "structure_relaxed_in_r2scan": {"lattice_angstrom": [[0.0, 5.194, 0.0], [-9.565, 0.0, 0.0], [-4.862, -1.184, 37.582]], "species": ["Cu", "Cu", "Cu", "Au", "Cu", "Cu", "Au", "Cu", "Cu", "Cu", "Cu", "Au", "Au", "Cu", "Cu", "Cu", "N", "N", "Ga", "Ga", "N", "Ga", "Ga", "Ga", "Ga", "N", "N", "N", "N", "N", "Ga", "N", "Ga", "Ga", "N", "N", "N", "Ga", "Ga", "Ga", "Ga", "N", "Ga", "N", "Ga", "N", "Ga", "N", "Ga", "N", "Ga", "N", "Ga", "N", "Ga", "N", "Ga", "N", "Ga", "N", "Ga", "N", "Ga", "N", "Ga", "N", "Ga", "N", "Ga", "N", "Ga", "N", "Ga", "N", "Ga", "N", "Ga", "N", "Ga", "N", "Ga", "N", "Ga", "N", "Ga", "N", "Ga", "N", "Ga", "Ga", "Ga", "N", "N", "N", "N", "N", "N", "Ga", "Ga", "Ga", "Ga", "Ga", "Ga", "N", "N", "N", "N", "Ga", "N", "Ga", "Ga", "Au", "Cu", "Ga", "Cu", "Cu", "Au", "Cu", "Cu", "Cu", "Au", "Cu", "Cu", "Au", "Cu", "Cu", "Cu", "Cu", "Cu", "Cu", "Cu", "Cu", "Cu", "Cu", "Au", "Au", "Cu", "Cu", "Cu", "Cu", "Cu", "Cu", "Au", "Au", "Cu", "Cu", "Cu", "Cu", "Cu", "Cu", "Au", "Au"], "cartesian_positions_angstrom": [[-3.075, 1.082, -14.442], [-0.752, 5.017, -14.438], [-5.516, 4.88, -14.437], [-7.927, 1.151, -14.442], [-7.831, 3.709, -14.39], [-5.464, 2.368, -14.358], [-3.072, 3.627, -14.268], [-0.632, 2.502, -14.273], [-3.97, 5.164, -12.43], [-8.816, 4.948, -12.443], [-6.382, 3.613, -12.388], [-1.563, 1.056, -12.306], [-6.329, 0.954, -12.188], [-1.531, 3.586, -12.05], [-8.559, 2.438, -12.03], [-4.171, 2.56, -12.001], [-7.99, 3.226, -10.175], [-4.764, 3.24, -10.143], [-4.803, 5.176, -10.101], [-7.96, 5.167, -10.094], [-1.592, 3.295, -10.047], [-1.597, 5.204, -9.997], [-6.375, 2.596, -9.266], [-3.187, 2.618, -9.215], [-0.0, 2.618, -9.219], [-6.386, 0.64, -9.16], [-3.216, 0.665, -9.169], [-9.539, 0.664, -9.168], [-6.379, 3.23, -7.388], [-9.558, 3.239, -7.353], [-6.379, 5.181, -7.328], [-3.192, 3.239, -7.349], [-3.199, 5.189, -7.331], [-9.556, 5.189, -7.328], [-1.595, 0.643, -6.437], [-4.789, 0.641, -6.425], [-7.968, 0.641, -6.422], [-4.79, 2.597, -6.448], [-7.964, 2.596, -6.446], [-1.593, 2.601, -6.443], [-4.784, -0.002, -4.59], [-4.785, 3.237, -4.602], [-1.594, -0.0, -4.596], [-1.594, 3.239, -4.598], [-7.97, -0.003, -4.589], [-7.969, 3.237, -4.601], [-6.377, 2.599, -3.682], [-6.377, 0.642, -3.682], [-3.188, 2.599, -3.682], [-3.188, 0.642, -3.682], [0.0, 2.599, -3.682], [0.0, 0.642, -3.682], [-3.188, 0.002, -1.841], [-3.188, 3.239, -1.841], [0.0, 0.002, -1.841], [0.0, 3.239, -1.841], [-6.377, 0.002, -1.841], [-6.377, 3.239, -1.841], [-4.783, 2.599, -0.92], [-4.783, 0.642, -0.92], [-1.594, 2.599, -0.92], [-1.594, 0.642, -0.92], [-7.971, 2.599, -0.92], [-7.971, 0.642, -0.92], [-1.594, 0.002, 0.92], [-1.594, 3.239, 0.92], [-7.971, 0.002, 0.92], [-7.971, 3.239, 0.92], [-4.783, 0.002, 0.92], [-4.783, 3.239, 0.92], [-3.188, 2.599, 1.841], [-3.188, 0.642, 1.841], [0.0, 2.599, 1.841], [0.0, 0.642, 1.841], [-6.377, 2.599, 1.841], [-6.377, 0.642, 1.841], [0.0, 0.002, 3.682], [0.0, 3.239, 3.682], [-6.377, 0.002, 3.682], [-6.377, 3.239, 3.682], [-3.188, 0.002, 3.682], [-3.188, 3.239, 3.682], [-1.593, 2.598, 4.598], [-1.593, 0.642, 4.596], [-7.971, 2.599, 4.596], [-7.97, 0.644, 4.596], [-4.782, 2.598, 4.598], [-4.783, 0.641, 4.605], [-1.578, 5.188, 6.426], [-7.976, 5.196, 6.427], [-4.781, 5.189, 6.44], [-7.966, 3.242, 6.435], [-1.588, 3.233, 6.442], [-4.778, 3.236, 6.444], [-9.558, 0.641, 7.349], [-3.181, 0.634, 7.34], [-6.378, 0.655, 7.351], [-3.185, 2.584, 7.356], [-6.374, 2.607, 7.359], [-9.554, 2.595, 7.362], [-3.069, 5.166, 9.154], [-6.457, 5.222, 9.173], [0.001, 5.196, 9.204], [-3.146, 3.223, 9.19], [-6.401, 3.279, 9.182], [-9.554, 3.253, 9.201], [-8.01, 0.704, 10.111], [-1.568, 2.556, 10.135], [-1.555, 0.626, 10.107], [-7.966, 2.669, 10.175], [-4.782, 2.973, 10.274], [-4.743, 0.487, 10.917], [-1.434, 5.216, 12.031], [-8.038, 0.7, 12.107], [-3.704, 3.744, 12.545], [-5.891, 2.24, 12.554], [-1.212, 2.66, 12.628], [-8.158, 3.273, 12.609], [-6.007, 4.721, 12.867], [-3.438, 1.114, 12.963], [-9.346, 5.098, 14.312], [-6.916, 1.147, 14.632], [-2.217, 4.046, 14.592], [-4.542, 2.557, 14.784], [-4.606, 5.136, 14.8], [-6.943, 3.734, 14.805], [-9.268, 2.482, 14.756], [-1.985, 1.427, 14.851], [-0.615, 3.815, 16.69], [-7.853, 5.078, 16.737], [-0.528, 1.153, 16.824], [-5.407, 1.215, 16.857], [-2.979, 2.591, 16.852], [-5.398, 3.827, 16.882], [-7.772, 2.459, 16.862], [-2.977, 5.179, 16.839], [-8.634, 1.213, 18.987], [-6.247, 2.518, 18.982], [-8.655, 3.824, 18.911], [-3.849, 3.846, 18.952], [-1.444, 5.12, 18.933], [-3.855, 1.248, 18.957], [-6.288, 5.111, 18.947], [-1.432, 2.535, 18.928], [-7.133, 3.768, 21.08], [-4.747, 5.125, 21.058], [-7.076, 1.198, 21.112], [-2.288, 1.236, 21.048], [-9.44, 2.489, 21.089], [-2.323, 3.828, 21.056], [-4.697, 2.525, 21.08], [-9.505, 5.083, 21.076]]}}], "notes_on_the_results": {"known_limit": "This design's search didn't favour stoichiometric faces.", "notes": ["the chemical potentials given are in the middle of the range that the two crystals allow; the search could add or remove atoms at those, as if from a reservoir, and the interface energy includes what that gained; had the two crystals been their only source, with pure elements left over, the same cells would give about 2.0 J/m², or less if those elements reacted in turn"]}, "run_times": ["structure search with the learned potential PET-MAD (152 atoms): 831 s on 16 vCPUs (AMD EPYC).", "r²SCAN relaxation in our DFT code (152 atoms): 433 s on 16 vCPUs (AMD EPYC).", "r²SCAN single point in our DFT code (152 atoms): 1,331 s on 16 vCPUs (AMD EPYC)."]}